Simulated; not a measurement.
{"formula": "Tl3Tb2BiSe6", "space_group": "C2/m", "property": "effective masses", "method": {"name": "r²SCAN+rVV10 without spin–orbit coupling or phonons, as the bare bands' conductivity masses, averaged over each edge's carriers at 300 K", "program": "Our DFT code and BoltzTraP2 26.3.1 (and our DFT code for the ground state's spin–orbit coupling)", "known_error": "We have no test with 4f electrons in the core, and in our tests on two lead chalcogenides, of whose gaps spin–orbit coupling takes much, masses without it were about four times the measured ones or more."}, "notes": ["A carrier's mass is the harmonic mean over directions.", "The distance to the next band is the least at one k-point, among the states within 0.1 eV of the edge.", "Real 4f levels, which are left out, can lie within the gap, and then take the place of a band edge.", "Coordinates of k are in the reciprocal axes of the conventional cell.", "The remaining notes are on the crystal's structure and ground state.", "Tb is calculated as trivalent, with its 4f electrons held in the core, so their moment and levels are left out. Its PAW file is pslibrary's, regenerated with an added f projector that was set by agreement with VASP.", "Without spin–orbit coupling, the gap in r²SCAN+rVV10 of a compound of Pb, Bi or Po can be far wider than the real one, as it is in PbTe and Bi₂Te₃.", "With spin–orbit coupling a gap in r²SCAN+rVV10 is usually too narrow, so it needn't be nearer the real one than the gap without."], "caution": "Some of these results are doubtful; see the notes after them.", "values": {"electron_mass_mₑ": 0.26, "electron_masses_by_direction_mₑ": {"along [10−1]": 0.15, "across that direction": 0.42}, "electron_density_of_states_mass_mₑ": 0.33, "effective_density_of_conduction_states_at_300_K_per_cm3": 4.7e+18, "conduction_bottom_at": "zone-boundary point k = (0, 1, 0)", "distance_to_the_next_conduction_band_eV": 0.73, "hole_mass_mₑ": 0.36, "hole_masses_by_direction_mₑ": {"at 6° from the normal to the ab plane": 0.24, "at 6° from a": 0.47, "along b": 0.51}, "hole_density_of_states_mass_mₑ": 0.38, "effective_density_of_valence_states_at_300_K_per_cm3": 5.8e+18, "valence_top_at": "zone-boundary point k = (0, 0, 0.5)", "distance_to_the_next_valence_band_eV": 1.06}, "structure": {"cell": {"a": 7.245, "b": 12.554, "c": 8.017, "beta": 107.52}, "sites": [["Tl", "2a", 0, 0, 0], ["Tl", "4g", 0, 0.334, 0], ["Tb", "4h", 0, 0.1668, 0.5], ["Bi", "2d", 0, 0.5, 0.5], ["Se", "4i", 0.2297, 0, 0.7098], ["Se", "8j", 0.2401, 0.3299, 0.71]], "relaxed_in": "r²SCAN+rVV10", "starting_structure": "a calculated one from the Alexandria database"}, "ground_state": {"method": "r²SCAN+rVV10", "program": "Our DFT code, and our DFT code for spin–orbit coupling", "energy_above_hull_meV_per_atom": 2, "magnetic_order_without_4f_moments": "none"}, "notes_on_the_results": {"notes": ["Spin–orbit coupling, which is left out, takes much of r²SCAN+rVV10's gap, so the real masses may be far from these, and even several times lighter.", "Spin–orbit coupling, which is left out, may take much of so narrow a gap or invert it, which would make these masses false.", "The remaining notes are on the crystal's structure and ground state.", "The earlier builds can't add it with PAW files that hold 4f electrons in the core. The two runs' gaps are 0.48 eV with the coupling and 0.90 eV without it, and the gap that is given adds that change to the ground state's own."]}, "run_times": {"this_property": ["Our DFT code, r²SCAN+rVV10 single point with band energies, 6 runs (12 atoms, 30 k-points): from 13 s (bands at 55 k-points) to 44 s (bands at 320 k-points) on 16 vCPUs, summing to 2.9 min.", "BoltzTraP2, band interpolation and Boltzmann transport (12 atoms, 2 bands, 705 irreducible k-points): 23 s on 4 vCPUs (Intel Xeon).", "Together these used 48 vCPU-minutes."]}}